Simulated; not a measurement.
{"material": "HfO2 with Sc on 12.5% of the cation sites and compensating vacancies on 3.12% of the O sites, as a (001) film at +2% biaxial strain", "series": ["HfO2 with 2n Sc on cation sites and n anion vacancies, in a cell of 32 formula units, as a (001) film at +2% strain: the number n changes", "Fluorite oxides with 4 Sc on cation sites and 2 anion vacancies, in a cell of 32 formula units, as a (001) film at +2% strain: the host changes", "HfO2 with 4 X on cation sites and 2 anion vacancies, in a cell of 32 formula units, as a (001) film at +2% strain: the element X changes", "HfO2 with 4 Sc on cation sites and 2 anion vacancies, in a cell of 32 formula units, as a (001) film: the strain changes"], "method": "Plane-wave PAW DFT in our DFT code, with static nuclei, in a neutral periodic cell of 32 formula units, Hf28Sc4O62. Structures were searched with the learned potential PET-MAD, which also proposed the steps, and relaxed on r²SCAN+rVV10's forces at the k-point (¼, ¼, ¼). Values in r²SCAN, PBEsol and LDA are each relaxed again in that functional, on its own lattice, and HSE06's are single points on the r²SCAN+rVV10 structures. Energies, gaps and charges are taken on four k-points that include Γ, after a search for lower electronic states, which also tries spin in the main method, and in the others if the gap is narrow. A gap is between the last filled and the first empty level there, a defect's included. The smooth cutoff is centred at 570 eV, or 510 eV in HSE06. The film is a bulk cell with no surfaces, whose plane is held at this strain from the same composition's stress-free polar phase (positive is tensile). It can stretch and shear out of that plane. The polar phase's long axis is a, its polar and spacer layers alternate along b, and its polar axis is c. Space groups are those of the pure oxides. Each phase was tested for a plateau by relaxing its atoms further, towards 0.001 eV/Å, and then its cell if they moved, and any fall of over 0.5 meV per formula unit was kept. The cations are in one fixed quasi-random arrangement. Coordinations are Hoppe's effective ones, with their weighted bond lengths. PET-MAD tried each compensating vacancy or guest anion on each site in turn, separately in each stress-free phase. With several such vacancies that reaches only a few of their arrangements, so a phase's lowest one may lie several to tens of meV per formula unit under the one that is given. The search for the tetragonal phase leans against forms in which Hf and Zr lose their eighth bond, and of two searches for a sevenfold phase, one that keeps it whole is preferred to one that half collapses. Each rival phase is clamped to the same plane, in the lowest of the orientations that fit it best. The polar phase has the film's named orientation, and is listed again in its own lowest one, which is the fair match for its rivals. Lattices are in the first one's axes. The orientations that are tried follow the pure phase's shape and symmetry, so with dopants or vacancies an untried one can lie lower. The other methods keep the main one's orientations, which needn't be their lowest, as the functionals differ in how far they favour a denser one. A phase that wasn't found may last in an orientation that fits less well. Two cells' levels are lined up by the mean electrostatic potential at their O atoms. There is no vibrational, surface or interface energy.", "known_errors": ["The checks against measurements give mean differences, for r²SCAN+rVV10 unless another method is named. Our marks were set beforehand. A value's is in brackets, and changes between compositions or stresses have to be within 50% of their size, with 80% going the right way.", "The polar phase's lattice constants, against measured ones of HfO2 with Ce, Y or Zr and of ZrO2: 0.6% off on 16 values (mark 1%). This met our marks.", "The HSE06 gap, against a film of Hf0.5Zr0.5O2: 6% too high on 1 value (mark 10%). This met our marks.", "The tetragonal phase's energy over the monoclinic's at 0 K, against the heats of that change in hot HfO2 and ZrO2: 28% too high on 2 values (mark 30%); the change is 98% off. This missed our marks.", "Whether the dopants with which one lab found a high remanent polarisation (Y, La, Sr, Ba, Nd, Sm and Er) favour polar over monoclinic HfO2, at 6.25%, more than those with a low one (Al, Ga, In, Mg, Co and Ni): 42 of 42 pairs go the right way. This met our marks. The order within either group wasn't tested.", "Which way HfO2's phases move with more Y, Sr, Ba, Mg or Ce, against experiment: 5 of 6 go the right way. This met our marks. The wrong one is Mg's.", "Other dopants weren't checked, nor the effects of vacancies or strain.", "VASP's r²SCAN+rVV10 differs by 6% on 23 energies (of 36 meV per formula unit on average).", "In undoped crystals, on 33 energies (of 47 meV per formula unit on average), the differences from the RPA are 6% for r²SCAN+rVV10, 33% for r²SCAN, 13% for PBEsol, 35% for LDA and 50% for HSE06.", "A doped cell's stress-free phases are searched twice, the second time harder. So a lower form may remain.", "Another quasi-random arrangement of the dopants changed 84 energies between phases by 24% on average, and 28 meV per formula unit at most."], "doubts": ["Some of these results are doubtful; see the notes after them."], "energy_over_the_polar_phase_meV_per_formula_unit": {"monoclinic (P2₁/c)": {"r²SCAN+rVV10": -75.8, "r²SCAN": -91.8, "PBEsol": -88.9, "LDA": -79.5, "HSE06": -92.6, "methods_agree_on_the_sign": "yes"}, "antipolar orthorhombic (Pbca)": {"r²SCAN+rVV10": -23.8, "r²SCAN": -19.5, "PBEsol": -18.6, "LDA": -19.4, "HSE06": -12.4, "methods_agree_on_the_sign": "yes"}, "tetragonal (P4₂/nmc)": {"r²SCAN+rVV10": 17.1, "LDA": 16.9, "HSE06": 9.8, "methods_agree_on_the_sign": "yes among these, but there is no value in r²SCAN and PBEsol"}, "best-oriented polar": {"r²SCAN+rVV10": -12.3, "r²SCAN": -12.3, "PBEsol": -11.1, "LDA": -10.9, "HSE06": -9.4, "methods_agree_on_the_sign": "yes"}}, "lowest_of_these": {"r²SCAN+rVV10": "monoclinic", "r²SCAN": "monoclinic", "PBEsol": "monoclinic", "LDA": "monoclinic", "HSE06": "monoclinic"}, "changes": {"from": "HfO2 with Sc on 12.5% of the cation sites and compensating vacancies on 3.12% of the O sites, as a (001) film at 0% biaxial strain", "the monoclinic (P2₁/c) phase's energy over that of the polar phase in the film's named orientation, in meV per formula unit": {"r²SCAN+rVV10": -42.2, "r²SCAN": -43.2, "PBEsol": -40.5, "LDA": -41.3, "HSE06": -38.7, "methods_agree_on_the_sign": "yes"}, "the antipolar orthorhombic (Pbca) phase's energy over that of the polar phase in the film's named orientation, in meV per formula unit": {"r²SCAN+rVV10": -14.5, "r²SCAN": -11.9, "PBEsol": -13.3, "LDA": -15.5, "HSE06": -7.0, "methods_agree_on_the_sign": "yes"}, "the tetragonal (P4₂/nmc) phase's energy over that of the polar phase in the film's named orientation, in meV per formula unit": {"r²SCAN+rVV10": 1.0, "LDA": 6.9, "HSE06": -2.5, "methods_agree_on_the_sign": "no among these, but there is no value in r²SCAN and PBEsol", "note": "In the other case the tetragonal cell has lost many of its eighth bonds."}, "the best-oriented polar phase's energy over that of the polar phase in the film's named orientation, in meV per formula unit": {"r²SCAN+rVV10": -12.3, "r²SCAN": -12.3, "PBEsol": -11.1, "LDA": -10.9, "HSE06": -9.4, "methods_agree_on_the_sign": "yes"}, "the polar phase's gap, in eV": {"r²SCAN+rVV10": 0.02, "r²SCAN": 0.05, "PBEsol": 0.03, "LDA": 0.01, "HSE06": 0.02, "methods_agree_on_the_sign": "too close to tell"}, "the polar phase's last filled and first empty levels, in eV": {"HSE06": [-0.05, -0.03]}}, "phases": {"polar orthorhombic (Pca2₁)": {"search": "PET-MAD relaxed 17 starts, of which 17 kept this phase, and r²SCAN+rVV10 refined 1.", "r²SCAN+rVV10": {"a_b_c_A": [5.309, 5.13, 4.998], "angles_deg": [89.2, 89.9, 90.0], "volume_per_cation_site_A3": 34.02, "by_element": {"Sc": {"coordination": 5.8, "bond_A": 2.132, "bader_charge_e": 2.12}, "Hf": {"coordination": 6.5, "bond_A": 2.137, "bader_charge_e": 2.73}, "O": {"coordination": 3.4, "bond_A": 2.137, "bader_charge_e": -1.37}}, "mean_anion_shifts_from_fluorite_A": {"tetragonal_along_a": 0.346, "polar_along_c": 0.269, "antipolar_along_c": 0.278}, "mean_stress_in_the_plane_GPa": 8.3, "rms_shift_from_the_pure_phase_A": 0.2}, "r²SCAN": {"a_b_c_A": [5.325, 5.141, 5.016], "angles_deg": [89.2, 89.9, 90.0]}, "PBEsol": {"a_b_c_A": [5.306, 5.128, 4.994], "angles_deg": [89.2, 89.9, 90.0]}, "LDA": {"a_b_c_A": [5.257, 5.086, 4.944], "angles_deg": [89.2, 89.9, 90.0]}, "gap_eV": {"r²SCAN+rVV10": 4.35, "r²SCAN": 4.43, "PBEsol": 3.87, "LDA": 3.83, "HSE06": 5.46}, "lowest_sites_found": [{"what": "anion vacancy", "bonded_sites": ["Hf", "Hf", "Sc"], "nearest_dopant_A": 2.2, "nearest_vacancy_A": 2.7}, {"what": "anion vacancy", "bonded_sites": ["Hf", "Hf", "Sc"], "nearest_dopant_A": 2.2, "nearest_vacancy_A": 2.7}]}, "monoclinic (P2₁/c)": {"search": "PET-MAD relaxed 18 starts, of which 18 kept this phase, and r²SCAN+rVV10 refined 2.", "r²SCAN+rVV10": {"a_b_c_A": [5.309, 5.13, 5.122], "angles_deg": [89.4, 99.6, 90.0], "volume_per_cation_site_A3": 34.38, "by_element": {"Sc": {"coordination": 6.1, "bond_A": 2.118, "bader_charge_e": 2.11}, "Hf": {"coordination": 6.5, "bond_A": 2.118, "bader_charge_e": 2.71}, "O": {"coordination": 3.4, "bond_A": 2.12, "bader_charge_e": -1.36}}, "mean_stress_in_the_plane_GPa": 0.2}, "r²SCAN": {"a_b_c_A": [5.325, 5.141, 5.136], "angles_deg": [89.4, 99.7, 90.0]}, "PBEsol": {"a_b_c_A": [5.306, 5.128, 5.122], "angles_deg": [89.4, 99.8, 90.0]}, "LDA": {"a_b_c_A": [5.257, 5.086, 5.077], "angles_deg": [89.5, 99.9, 90.0]}, "gap_eV": {"r²SCAN+rVV10": 3.92, "r²SCAN": 4.01, "PBEsol": 3.53, "LDA": 3.45, "HSE06": 5.06}, "last_filled_and_first_empty_levels'_shifts_from_the_polar_phase_eV": {"HSE06": [0.15, -0.25]}, "lowest_sites_found": [{"what": "anion vacancy", "bonded_sites": ["Hf", "Hf", "Sc"], "nearest_dopant_A": 2.0, "nearest_vacancy_A": 3.9}, {"what": "anion vacancy", "bonded_sites": ["Hf", "Hf", "Sc"], "nearest_dopant_A": 2.1, "nearest_vacancy_A": 3.9}]}, "antipolar orthorhombic (Pbca)": {"search": "PET-MAD relaxed 18 starts, of which 18 kept this phase, and r²SCAN+rVV10 refined 1.", "r²SCAN+rVV10": {"a_b_c_A": [5.309, 5.13, 4.933], "angles_deg": [89.9, 89.6, 90.0], "volume_per_cation_site_A3": 33.59, "by_element": {"Sc": {"coordination": 6.3, "bond_A": 2.155, "bader_charge_e": 2.13}, "Hf": {"coordination": 6.6, "bond_A": 2.133, "bader_charge_e": 2.72}, "O": {"coordination": 3.4, "bond_A": 2.135, "bader_charge_e": -1.37}}, "mean_stress_in_the_plane_GPa": 6.5}, "r²SCAN": {"a_b_c_A": [5.325, 5.141, 4.949], "angles_deg": [90.0, 89.6, 90.0]}, "PBEsol": {"a_b_c_A": [5.306, 5.128, 4.931], "angles_deg": [90.0, 89.6, 90.0]}, "LDA": {"a_b_c_A": [5.257, 5.086, 4.887], "angles_deg": [89.9, 89.6, 90.0]}, "gap_eV": {"r²SCAN+rVV10": 4.18, "r²SCAN": 4.23, "PBEsol": 3.69, "LDA": 3.65, "HSE06": 5.31}, "last_filled_and_first_empty_levels'_shifts_from_the_polar_phase_eV": {"HSE06": [-0.04, -0.2]}, "lowest_sites_found": [{"what": "anion vacancy", "bonded_sites": ["Hf", "Hf", "Hf", "Sc"], "nearest_dopant_A": 2.2, "nearest_vacancy_A": 2.9}, {"what": "anion vacancy", "bonded_sites": ["Hf", "Hf", "Sc"], "nearest_dopant_A": 2.0, "nearest_vacancy_A": 2.9}]}, "tetragonal (P4₂/nmc)": {"search": "PET-MAD relaxed 25 starts, of which 24 kept this phase, and r²SCAN+rVV10 refined 4.", "r²SCAN+rVV10": {"a_b_c_A": [5.309, 5.13, 5.031], "angles_deg": [88.7, 89.9, 90.0], "volume_per_cation_site_A3": 34.24, "by_element": {"Sc": {"coordination": 5.5, "bond_A": 2.124, "bader_charge_e": 2.12}, "Hf": {"coordination": 6.2, "bond_A": 2.12, "bader_charge_e": 2.72}, "O": {"coordination": 3.2, "bond_A": 2.124, "bader_charge_e": -1.37}}, "mean_stress_in_the_plane_GPa": 5.4, "rms_shift_from_the_pure_phase_A": 0.35, "share_of_Hf_and_Zr_with_eight_bonds_of_those_that_vacancies_allow": 0.19}, "LDA": {"a_b_c_A": [5.257, 5.086, 4.98], "angles_deg": [88.6, 90.0, 90.0]}, "gap_eV": {"r²SCAN+rVV10": 4.54, "LDA": 4.1, "HSE06": 5.73}, "last_filled_and_first_empty_levels'_shifts_from_the_polar_phase_eV": {"HSE06": [-0.12, 0.15]}, "lowest_sites_found": [{"what": "anion vacancy", "bonded_sites": ["Hf", "Hf", "Hf", "Sc"], "nearest_dopant_A": 2.1, "nearest_vacancy_A": 5.7}, {"what": "anion vacancy", "bonded_sites": ["Hf", "Hf", "Sc", "Sc"], "nearest_dopant_A": 2.1, "nearest_vacancy_A": 5.7}]}, "non-polar orthorhombic (Pbcn)": {"search": "PET-MAD relaxed 2 starts, of which 0 kept this phase, and r²SCAN+rVV10 refined 1.", "not_found": "In r²SCAN+rVV10 it relaxed to a structure nearer to the polar phase. It ended 0.12 Å rms from the pure polar phase, with 0 atoms over 0.7 Å from its sites, and 11% of the way to another variant of it. That end lies at -24.3 meV per formula unit from the polar phase."}, "best-oriented polar": {"search": "PET-MAD relaxed 18 starts, of which 18 kept this phase, and r²SCAN+rVV10 refined 2.", "r²SCAN+rVV10": {"a_b_c_A": [5.309, 5.13, 4.969], "angles_deg": [89.3, 90.1, 90.0], "volume_per_cation_site_A3": 33.83, "by_element": {"Sc": {"coordination": 5.8, "bond_A": 2.128, "bader_charge_e": 2.12}, "Hf": {"coordination": 6.5, "bond_A": 2.133, "bader_charge_e": 2.73}, "O": {"coordination": 3.4, "bond_A": 2.133, "bader_charge_e": -1.37}}, "mean_stress_in_the_plane_GPa": 6.3}, "r²SCAN": {"a_b_c_A": [5.325, 5.141, 4.985], "angles_deg": [89.2, 90.2, 90.0]}, "PBEsol": {"a_b_c_A": [5.306, 5.128, 4.967], "angles_deg": [89.3, 90.2, 90.0]}, "LDA": {"a_b_c_A": [5.257, 5.086, 4.92], "angles_deg": [89.3, 90.1, 90.0]}, "gap_eV": {"r²SCAN+rVV10": 4.34, "r²SCAN": 4.42, "PBEsol": 3.85, "LDA": 3.81, "HSE06": 5.45}, "last_filled_and_first_empty_levels'_shifts_from_the_polar_phase_eV": {"HSE06": [-0.02, -0.03]}}}, "r²SCAN+rVV10_structure_of_the_polar_phase": {"cell_A": [[10.617, 0.0, 0.0], [0.0, 10.26, 0.0], [0.021, 0.14, 9.995]], "fractional_positions": {"Sc": "0.9958 0.0116 0.0117; 0.2264 0.5023 0.2520; 0.5179 0.5090 0.5026; 0.4940 0.7289 0.7418", "Hf": "0.0176 0.0067 0.5012; 0.9842 0.2436 0.2507; 0.9829 0.2366 0.7518; 0.0171 0.5068 0.9988; 0.0128 0.5049 0.5003; 0.9861 0.7441 0.2441; 0.9843 0.7429 0.7467; 0.2361 0.0091 0.2448; 0.2382 0.0203 0.7557; 0.2686 0.2503 0.0101; 0.2638 0.2442 0.4997; 0.2343 0.5092 0.7444; 0.2713 0.7236 0.9958; 0.2583 0.7265 0.4780; 0.5184 0.0245 0.0147; 0.5137 0.0059 0.4984; 0.4829 0.2538 0.2610; 0.4835 0.2458 0.7512; 0.5211 0.5078 0.9962; 0.4900 0.7413 0.2500; 0.7363 0.0090 0.2539; 0.7269 0.0057 0.7512; 0.7673 0.2457 0.0002; 0.7648 0.2421 0.5008; 0.7347 0.5086 0.2519; 0.7357 0.5075 0.7469; 0.7696 0.7418 0.9956; 0.7653 0.7402 0.4979", "O": "0.1370 0.1458 0.1268; 0.1126 0.1384 0.3747; 0.1313 0.1481 0.6250; 0.1137 0.1154 0.8757; 0.0643 0.4066 0.1745; 0.1777 0.4074 0.4332; 0.0650 0.4089 0.6824; 0.1836 0.4083 0.9257; 0.1374 0.6422 0.1195; 0.1090 0.6404 0.3708; 0.1339 0.6420 0.6188; 0.1184 0.6438 0.8700; 0.0794 0.9027 0.1662; 0.1826 0.9033 0.4201; 0.0893 0.9018 0.6776; 0.3898 0.1186 0.1352; 0.3612 0.1084 0.3795; 0.3797 0.0999 0.6312; 0.3634 0.1096 0.8876; 0.3200 0.3469 0.1791; 0.4302 0.3411 0.4350; 0.3165 0.3401 0.6807; 0.4374 0.3401 0.9310; 0.3996 0.6236 0.1114; 0.3598 0.6131 0.3572; 0.3755 0.6258 0.6175; 0.3725 0.5971 0.8709; 0.3311 0.8628 0.1338; 0.4238 0.8444 0.4242; 0.3163 0.8518 0.8371; 0.6360 0.1429 0.1242; 0.6142 0.1422 0.3750; 0.6324 0.1415 0.6259; 0.6115 0.1451 0.8768; 0.5681 0.4131 0.1786; 0.6818 0.4063 0.4271; 0.5676 0.4099 0.6854; 0.6876 0.4115 0.9290; 0.6429 0.6453 0.1237; 0.6162 0.6472 0.3728; 0.6392 0.6397 0.6222; 0.6191 0.6443 0.8736; 0.5709 0.9116 0.1819; 0.6803 0.9082 0.4299; 0.5573 0.9061 0.6760; 0.6636 0.9030 0.9278; 0.8814 0.1134 0.1308; 0.8635 0.1072 0.3791; 0.8864 0.1023 0.6280; 0.8537 0.1089 0.8756; 0.8167 0.3442 0.1783; 0.9312 0.3403 0.4284; 0.8186 0.3387 0.6785; 0.9375 0.3360 0.9302; 0.8891 0.6113 0.1221; 0.8637 0.6087 0.3733; 0.8855 0.6084 0.6233; 0.8679 0.6057 0.8726; 0.8226 0.8492 0.1705; 0.9329 0.8439 0.4244; 0.8182 0.8431 0.6778; 0.9371 0.8422 0.9217"}}, "notes_on_the_results": {"doubts": ["The cell that is listed as tetragonal is so only on average. It has distorted with the cell's own period, and only 19% of the Hf and Zr that could have eight bonds keep them. An undistorted tetragonal phase would lie higher.", "In r²SCAN, the tetragonal phase distorted past our own limits for counting it as that phase. It ended 0.51 Å rms from the pure tetragonal phase, with 4 atoms over 0.7 Å from its sites, and 18% of the way to the antipolar phase.", "In PBEsol, the tetragonal phase distorted past our own limits for counting it as that phase. It ended 0.53 Å rms from the pure tetragonal phase, with 4 atoms over 0.7 Å from its sites, and 19% of the way to the antipolar phase."]}, "run_times": ["one phase's search with PET-MAD, and its r²SCAN+rVV10 relaxations in our DFT code, 5 runs (94 atoms): 1,036 to 2,056 s each on 4 vCPUs (AMD EPYC).", "one phase's search with PET-MAD, and its r²SCAN+rVV10 relaxations in our DFT code, 5 runs (94 atoms): 1,780 to 3,344 s each on 8 vCPUs (AMD EPYC).", "tighter r²SCAN+rVV10 relaxations of the phases in our DFT code, 6 runs (94 atoms): 62 to 110 s each on 8 vCPUs (AMD EPYC 9755, Intel Xeon, Intel Xeon 6975P-C).", "one phase's r²SCAN+rVV10 relaxations in our DFT code as a clamped film, with starts and steps from PET-MAD, 6 runs (94 atoms): 162 to 793 s each on 8 vCPUs (AMD EPYC, AMD EPYC 9755, Intel Xeon).", "r²SCAN+rVV10 single points in our DFT code, with a search for lower electronic states and Bader charges (94 atoms): 3,004 s on 8 vCPUs (AMD EPYC 9755).", "the phases, bands and saddle relaxed again in r²SCAN, in our DFT code, with steps from PET-MAD (94 atoms): 5,546 s on 8 vCPUs (AMD EPYC 9755).", "tighter r²SCAN relaxations of the phases in our DFT code (94 atoms): 261 s on 8 vCPUs (AMD EPYC 9755).", "r²SCAN single points in our DFT code, with a search for lower electronic states (94 atoms): 1,253 s on 8 vCPUs (AMD EPYC 9755).", "the phases, bands and saddle relaxed again in PBEsol, in our DFT code, with steps from PET-MAD (94 atoms): 2,731 s on 8 vCPUs (AMD EPYC 9755).", "tighter PBEsol relaxations of the phases in our DFT code (94 atoms): 262 s on 8 vCPUs (AMD EPYC 9755).", "PBEsol single points in our DFT code, with a search for lower electronic states (94 atoms): 208 s on 8 vCPUs (AMD EPYC 9755).", "the phases, bands and saddle relaxed again in LDA, in our DFT code, with steps from PET-MAD (94 atoms): 2,568 s on 8 vCPUs (AMD EPYC 9755).", "tighter LDA relaxations of the phases in our DFT code (94 atoms): 254 s on 8 vCPUs (AMD EPYC 9755).", "LDA single points in our DFT code, with a search for lower electronic states (94 atoms): 270 s on 8 vCPUs (AMD EPYC 9755).", "HSE06 single points in our DFT code, with a search for lower electronic states (94 atoms): 78 s on one H100."]}